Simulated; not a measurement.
{"formula": "Rb4K3LiBr8", "space_group": "R-3m", "property": "spin–orbit splittings at the band edges", "method": {"name": "r²SCAN with spin–orbit coupling", "program": "dft", "known_error": "In our tests on 11 semiconductors with no atom heavier than tellurium, r²SCAN's split-off energies were typically 5% under the measured ones (in Carrier and Wei, arXiv:cond-mat/0403409), while its gaps are usually too narrow, and its spin splittings have had only one test against measurement (Sakano et al., arXiv:1205.3005)."}, "notes": ["The bands, and so the gap, were made self-consistent with spin–orbit coupling, with no atom moved.", "The crystal has an inversion, which with time reversal keeps every level twofold, so no band's spins are split.", "The remaining notes are on the crystal's structure and ground state.", "The gap of a halide in r²SCAN+rVV10 is typically 25 to 35% too narrow, by our tests."], "caution": "Some of these results are doubtful; see the notes after them.", "structure": {"cell": {"a": 9.278, "c": 22.951}, "sites": [["Rb", "3a", 0, 0, 0], ["Rb", "9e", 0.5, 0, 0], ["K", "9d", 0.5, 0, 0.5], ["Li", "3b", 0, 0, 0.5], ["Br", "6c", 0, 0, 0.2454], ["Br", "18h", 0.1569, 0.8431, 0.5743]], "relaxed_in": "r²SCAN+rVV10", "starting_structure": "a calculated one from the Alexandria database"}, "values": {"r²SCAN_gap_without_the_coupling_eV": 4.91, "r²SCAN_gap_with_the_coupling_eV": 4.75, "valence_top_at": "Γ", "conduction_bottom_at": "Γ", "valence_spin_splitting_meV": 0, "valence_spin_splitting_coefficient_α_eV_Å": 0, "conduction_spin_splitting_meV": 0, "conduction_spin_splitting_coefficient_α_eV_Å": 0}, "ground_state": {"method": "r²SCAN+rVV10", "program": "dft", "energy_above_hull_meV_per_atom": 40, "magnetic_order": "none"}, "notes_on_the_results": {"notes": ["Without the coupling, the valence edge at Γ has three levels within 9.6 meV. With it, the second pair of levels there lies 8.4 meV lower than the first, and the third 227 meV lower. The closest fit to one threefold level has a split-off energy of 223 meV. That doesn't count as a value, since without the coupling another level lies only 207 meV beyond them, and may be among those pairs.", "Without the coupling, the conduction edge isn't a threefold level that lies clear of the other bands, so it gets no split-off energy.", "The remaining notes are on the crystal's structure and ground state.", "The crystal's relaxation began in space group C2/m with 16 atoms in the primitive cell, and ended within 0.03 Å of the higher symmetry of space group R-3m."]}, "run_times": {"this_property": ["r²SCAN single point (16 atoms, 16 k-points): 11 s on 4 vCPUs (Intel Xeon).", "r²SCAN single point (16 atoms, 4×4×4 k-mesh): 12 s on 16 vCPUs (Intel Xeon).", "r²SCAN single point with band energies (16 atoms, 16 k-points, bands at 68 k-points): 19 s on 16 vCPUs (Intel Xeon).", "r²SCAN single point with band energies (16 atoms, 16 k-points, bands at 5 k-points): 15 s on 4 vCPUs (Intel Xeon).", "r²SCAN+SOC single point with band energies (16 atoms, 16 k-points, with a search for the band edges over many further k-points): 20 s on 16 vCPUs (Intel Xeon).", "Together these used 15 vCPU-minutes."]}}